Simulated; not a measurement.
{"formula": "SrPdGeN", "space_group": "P4/nmm", "property": "optical response and colour of a metal", "method": {"name": "r²SCAN", "program": "dft", "known_error": "In our tests on 21 metals, its reflectance near 633 nm missed the measured one by 4 percentage points in the median, but by 19 to 28 in copper, TiN and AuAl₂, and in an earlier test by 38 in VN."}, "notes": ["The spectrum is that of independent particles, without local fields or spin–orbit coupling. The free electrons' damping isn't calculated, but taken as 0.1 eV. The transitions between bands are smeared by 0.1 eV, and their lifetimes, which would smooth peaks and dips, are left out.", "A reflectance is a flat surface's at normal incidence, and the colour is that of its mirror reflection in daylight. They and ε are means over polarisations. The film is free-standing and has that mean ε, and the sunlight is AM1.5G. The sphere is far smaller than the wavelength, and a value for a range is a mean over photon energy.", "The lowest plasmon is taken as the first energy at which ε₁ rises through zero with an ε₂ under 2, or under 5 if that zero is sharp. The strongest peak of energy loss can lie far higher. Over 8 eV ε₁ often grazes zero, so the plasmon can be many eV wide, and another zero could have counted. Its energy hasn't been tested against measurement."], "structure": {"origin_choice": 2, "cell": {"a": 3.956, "c": 9.17}, "sites": [["Sr", "2c", 0.25, 0.25, 0.3615], ["Pd", "2a", 0.75, 0.25, 0], ["Ge", "2c", 0.25, 0.25, 0.8322], ["N", "2c", 0.25, 0.25, 0.6363]], "relaxed_in": "r²SCAN", "starting_structure": "a guess, made by putting other elements into another crystal's structure, and relaxing or resizing it with learned potentials"}, "values": {"unscreened_plasma_energy_of_free_electrons_eV": 3.38, "least_unscreened_plasma_energy_over_polarisations_eV": 2.52, "polarisation_of_plasmon_and_onset": "across c", "lowest_plasmon_eV": 10.54, "interband_onset_eV": null, "reflectance_percent": {"450 nm": 31, "550 nm": 31, "633 nm": 36, "650 nm": 37}, "permittivity_at_633_nm": {"ε1": 4.6, "ε2": 5.2}, "interband_ε2": {"0.5 eV": 3.0, "0.75 eV": 8.5, "1 eV": 9.9, "1.25 eV": 6.8, "1.5 eV": 7.1, "2 eV": 5.0, "3 eV": 6.8, "5 eV": 7.2}, "colour_CIELAB": {"L*": 63, "a*": 2, "b*": 0, "C*": 2}, "sunlight_absorbed_by_an_opaque_piece_percent": 62, "daylight_through_a_10_nm_film_percent": 51, "width_of_hyperbolic_range_eV": 0.0, "absorption_of_a_small_sphere_in_water_um2_per_um3": {"400 to 700 nm": 20, "700 to 1350 nm": 10}, "mean_interband_ε2_from_800_to_2500_nm": 7.6}, "ground_state": {"method": "r²SCAN", "program": "dft", "energy_above_hull_meV_per_atom": 0, "magnetic_order": "none"}, "notes_on_the_results": {"notes": ["The free electrons' plasma energy is 3.38 eV (3.7 across c and 2.5 along c). The plasmon is given for light polarised across c, where the crystal conducts best. That polarisation's ε₁ first rises through zero at 1.38 eV, but with an ε₂ of 9.0 that is too damped to count as a plasmon. The lowest zero that is sharp, or has little loss, is the plasmon at 10.54 eV.", "Up to 8 eV, the mean ε₂ of the transitions between bands has local peaks of 10 at 1.0 eV, 9.0 at 2.6 eV, 7.1 at 4.0 eV and 7.8 at 4.9 eV. For light polarised across c, the ε₂ of the transitions between bands is already over 1 at 0.3 eV, the lowest energy that is looked at, so no onset is given. A clear window, in which it stays under 1 just above the plasmon, is looked for only where the plasmon lies under 5 eV.", "At 633 nm, by axis, ε is −0.56 + 5.8i across c and 15 + 3.9i along c.", "Between 0.5 and 5 eV, a small sphere of it in water absorbs with its most prominent peak at 4.20 eV, where its cross-section for each volume is 42 μm² per μm³ and ε is 0.81 + 5.2i for the polarisation that absorbs most. The sphere's plasmon needs ε₁ near −3.5 and a small ε₂.", "From 4.99 eV to 8 eV, the highest that is looked at, ε₁ is negative for one polarisation and positive for another, and that is the widest of several such stretches. But to count as hyperbolic it has to be larger in size than ε₂ in both, and no such range is 0.05 eV wide. Within that stretch it comes nearest at 6.28 eV, where ε is 2.1 + 4.1i across c and −1.8 + 5.3i along c."]}, "run_times": {"this_property": ["r²SCAN single point with independent-particle optics (8 atoms, 432 k-points, 63 empty bands): 12 min on 4 vCPUs (AMD EPYC)."]}}